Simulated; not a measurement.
{"formula": "La8Ge3AsTe4", "space_group": "R-3m", "property": "Bader charges", "method": {"name": "r²SCAN+rVV10, with Bader's analysis of the density", "program": "our DFT code", "known_error": "In our tests on over 100 crystals, our DFT code's and VASP's mean charges of an element differed by 0.01 e in the median, and by about 0.3 e at most, in perchlorates, where our DFT code's match a calculation with all the electrons."}, "notes": ["A Bader charge is not an oxidation state: in a salt it's usually smaller, and in an alloy it also counts how the atoms share the space.", "Our own script averages the atoms' charges, and gives any maximum of the density on a bond between two like atoms of a non-metal or metalloid to those atoms.", "Electrons between the atoms, as in an electride, count as an atom's unless the density has a maximum there.", "The values leave out spin–orbit coupling."], "values": {"mean_charges_e": {"La": 1.58, "Ge": -1.88, "As": -1.75, "Te": -1.32}, "mean_basin_volumes_Å3": {"La": 24.2, "Ge": 37.6, "As": 36.7, "Te": 43.3}}, "structure": {"cell": {"a": 8.944, "c": 22.363}, "sites": [["La", "6c", 0, 0, 0.2418], ["La", "18h", 0.1656, 0.8344, 0.092], ["Ge", "9d", 0.5, 0, 0.5], ["As", "3b", 0, 0, 0.5], ["Te", "3a", 0, 0, 0], ["Te", "9e", 0.5, 0, 0]], "relaxed_in": "r²SCAN+rVV10", "starting_structure": "a calculated one from the Alexandria database"}, "ground_state": {"method": "r²SCAN+rVV10", "program": "our DFT code", "energy_above_hull_meV_per_atom": 0, "magnetic_order": "none"}, "run_times": {"this_property": ["Our DFT code, r²SCAN+rVV10 single point with Bader charges (16 atoms, 432 k-points): 28 s on 16 vCPUs (AMD EPYC)."]}}